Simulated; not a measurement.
{"formula": "LaGaO3", "space_group": "Pnma", "property": "the elastic constants, and the bulk, shear and Young's moduli", "method": {"name": "small strains, starting from the crystal as relaxed in PBE+D3", "program": "our DFT code", "run_in": "PBE+D3", "as_run": ["Our DFT code strained the relaxed crystal, in PBE+D3."], "in_general": "The cell is strained slightly along each independent direction, its atoms are relaxed, and the elastic constants are read from the stresses, in the ground state's own method and magnetic order. The moduli are Hill's means for a dense polycrystal at 0 K. They say how a perfect crystal gives at first, and nothing of when it yields or breaks. Our DFT code, VASP or ABINIT gives the forces and stresses, and our own scripts fit the constants to them. Outside our DFT code they also relax the atoms, and they correct VASP's stress for its cutoff."}, "notes": ["Our DFT code strained the relaxed crystal, in PBE+D3."], "values": {"bulk_modulus_in_GPa": 163, "shear_modulus_in_GPa": 80, "Young's_modulus_in_GPa": 206}, "structure": {"cell": {"a": 5.536, "b": 7.82, "c": 5.531}, "sites": [["La", "4c", 0.0297, 0.25, 0.4931], ["Ga", "4a", 0, 0, 0], ["O", "4c", -0.0128, 0.25, 0.9252], ["O", "8d", 0.218, 0.5402, 0.7187]], "relaxed_in": "PBE+D3", "starting_structure": "a measured one from the Crystallography Open Database"}, "notes_on_the_results": {"notes": ["Elastic constants in GPa (atoms relaxed under strains of about 1%, x along a and y in the plane of a and b): C₁₁ = 243, C₁₂ = 102, C₁₃ = 108, C₂₂ = 251, C₂₃ = 135, C₃₃ = 295, C₄₄ = 91.8, C₅₅ = 68.1, C₆₆ = 95.9.", "A polycrystal, by Hill's mean: bulk modulus 163 GPa, shear modulus 79.7 GPa, Young's modulus 206 GPa, Poisson's ratio 0.29."]}, "run_times": {"this_calculation": ["Our DFT code, PBE+D3 relaxation in a fixed cell for the elastic constants, 6 runs (20 atoms, 72 k-points): from 18 s (5 steps) to 30 s (6 steps) on 16 vCPUs, summing to 2.5 min.", "Our DFT code, PBE+D3 relaxation in a fixed cell for the elastic constants (20 atoms, 72 k-points, 1 step): 11 s on 4 vCPUs (AMD EPYC).", "Together these used 40 vCPU-minutes."]}}